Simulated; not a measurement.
{"formula": "Mg2Ir5BeB2", "space_group": "P4/mbm", "property": "plasma frequency and Fermi velocity", "method": {"name": "r²SCAN", "program": "The DFT code and BoltzTraP2 26.3.1", "known_error": "In our tests on 28 metals, its plasma frequencies missed the measured ones by 13% in the median and were mostly too high, most of all in the magnets Fe and FeSn, at 1.7 and 2.6 times the measured."}, "notes": ["BoltzTraP2 interpolated the bands from 576 irreducible k-points. The sums over the Fermi surface are at 300 K, without spin–orbit coupling. The plasma frequency is Drude's, unscreened. All electrons are taken to have one mean free path λ, which isn't calculated. Correlations that make electrons heavier are left out."], "values": {"plasma_frequency_eV": 5.06, "rms_fermi_velocity_1e5_m_per_s": 5.77, "resistivity_times_mean_free_path_1e-16_ohm_m2": 13.0, "lowest_plasma_frequency_eV": 3.41, "highest_plasma_frequency_eV": 7.32, "resistivity_times_mean_free_path_along_best_axis_1e-16_ohm_m2": 6.55, "resistivity_times_mean_free_path_along_worst_axis_1e-16_ohm_m2": 25.6}, "structure": {"cell": {"a": 9.21, "c": 2.879}, "sites": [["Mg", "4g", 0.1758, 0.6758, 0], ["Ir", "2c", 0, 0.5, 0.5], ["Ir", "8j", 0.0699, 0.2064, 0.5], ["Be", "2a", 0, 0, 0], ["B", "4g", 0.37, 0.87, 0]], "relaxed_in": "r²SCAN", "starting_structure": "a calculated one from the Materials Project"}, "ground_state": {"method": "r²SCAN", "program": "dft", "energy_above_hull_meV_per_atom": 0, "magnetic_order": "none"}, "notes_on_the_results": {"notes": ["The plasma frequency is 3.41 eV in the ab plane and 7.32 along c, with a root mean square of 5.06. On their own k-mesh, these sums have 0.36 states per eV and atom at the Fermi level.", "The resistivity times λ is 25.6 × 10⁻¹⁶ Ω m² in the ab plane and 6.55 along c, with a harmonic mean of 13.0."]}, "run_times": {"this_property": ["r²SCAN single point with band energies, 7 runs (20 atoms, 180 k-points): from 12 s (bands at 45 k-points) to 33 s (bands at 576 k-points) on 16 vCPUs (AMD EPYC), summing to 2.7 min.", "BoltzTraP2, band interpolation and Boltzmann transport, 4 runs (20 atoms): from 6 s (13 bands, 45 irreducible k-points) to 15 s (14 bands, 576 irreducible k-points) on 4 vCPUs (AMD EPYC), summing to 38 s.", "Together these used 45 vCPU-minutes."]}}